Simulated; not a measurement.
{"formula": "TiFeGa5", "space_group": "P4/mmm", "property": "relaxed structure and formation energy", "method": {"name": "r²SCAN", "program": "dft", "known_error": "On magnetic metals in our tests, it missed measured formation enthalpies by 0.08 eV per atom and volumes by 2% on average. Its competing phases and elements may have used any of our builds. Put on one zero, their energies agreed within 0.13 meV per atom in nine of ten, but about one magnetic run in fifty ended in another state."}, "notes": ["A learned potential took the relaxation's first steps, and DFT finished it. No distortion of lower symmetry was looked for, except any that an order of spins or orbitals brings, so the crystal may be unstable against one.", "The hull is built from a list of measured and predicted phases of these elements, in the same method. Most of those were relaxed by a learned potential and then loosely by DFT, which in a few left the potential's cell as it was.", "In our tests the cohesive energies of 22 transition metals missed by 0.4 eV per atom on average, and a compound carries its elements' errors in proportion.", "The states at the Fermi level are averaged over about 0.1 eV.", "A label such as Ga1 counts that element's sites, in the structure's order.", "The formation energy is relative to ω-Ti (lower in r²SCAN than its usual form), ferromagnetic bcc Fe and α-Ga.", "Our list of phases has no other structure of this formula, so none was compared.", "r²SCAN puts the magnetic metals Cr, Fe and Co too low in energy beside many of their compounds, so one that has been made can seem unstable, most of all where that element is among its competing phases. In our tests, the formation energies of CoSb, Co₂P, Zr₂Co, HfCo₂, FeGe, FeSi and Cr₃Si lay about 0.1 to 0.2 eV per atom above measured ones, but those of Pt's alloys with Cr or Fe (CrPt₃, FePt, FePt₃ and Fe₃Pt) lay about as far below.", "r²SCAN can give a metal moments that are too large, or that the real one lacks, and can choose the wrong order."], "structure": {"cell": {"a": 4.026, "c": 6.584}, "sites": [["Ti", "1a", 0, 0, 0], ["Fe", "1b", 0, 0, 0.5], ["Ga", "1c", 0.5, 0.5, 0], ["Ga", "4i", 0, 0.5, 0.2951]], "relaxed_in": "r²SCAN", "before_relaxation": {"source": "a calculated one from the Alexandria database", "space_group": "P4/mmm", "cell": {"a": 4.054, "c": 6.566}, "sites": [["Ti", "1a", 0, 0, 0], ["Fe", "1b", 0, 0, 0.5], ["Ga", "1c", 0.5, 0.5, 0], ["Ga", "4i", 0, 0.5, 0.2991]]}}, "values": {"formation_energy_eV_per_atom": -0.244, "energy_above_hull_meV_per_atom": 30, "cohesive_energy_eV_per_atom": 3.61, "band_gap_eV": 0.0, "states_at_fermi_level_per_eV_per_atom": 0.35, "unenhanced_sommerfeld_coefficient_mJ_per_K2_per_mol_of_atoms": 0.83, "density_g_per_cm3": 7.04, "volume_Å3_per_atom": 15.25, "magnetic_order": "antiferromagnetic", "kind_of_order_is_decided_in_this_method": true, "net_moment_μB_per_formula_unit": 0.0, "dimensions_of_bonding": 3, "is_polar": false, "nearest_neighbours_Å": {"Fe–Ga": 2.42, "Ga–Ga": 2.7, "Ti–Ga": 2.8}, "neighbours": {"Ti": "12 Ga (8 at 2.80 and 4 at 2.85 Å) [cuboctahedron]", "Fe": "8 Ga at 2.42 Å [cube]", "Ga1": "8 Ga at 2.80 Å and 4 Ti at 2.85 Å [cuboctahedron]", "Ga2": "2 Fe at 2.42 Å (112° apart), 7 Ga (1 at 2.70, 2 at 2.80 and 4 at 2.85 Å) and 2 Ti at 2.80 Å"}, "shortest_distances_of_other_pairs_Å": {"Ti–Fe": 3.29}, "lowest_mixture_of_other_formulas": [{"formula": "TiGa3", "space_group": "I4/mmm", "share_of_atoms": 0.533, "formation_energy_eV_per_atom": -0.397, "structure_is_from": "the Materials Project"}, {"formula": "FeGa3", "space_group": "P4_2/mnm", "share_of_atoms": 0.343, "formation_energy_eV_per_atom": -0.103, "structure_is_from": "the Materials Project"}, {"formula": "TiFe6Ga6", "space_group": "Immm", "share_of_atoms": 0.124, "formation_energy_eV_per_atom": -0.213, "structure_is_by_analogy": true}], "energy_above_that_mixture_meV_per_atom": 30}, "notes_on_the_results": {"notes": ["The relaxed crystal is itself among the listed phases, one built by analogy."]}, "run_times": {"relaxation_and_ground_state": ["The learned potential PET-OMat, first guess at the structure, which DFT may not use (7 atoms): 9 s on 4 vCPUs (AMD EPYC).", "r²SCAN single point, 17 runs: from 9 s (7 atoms, 392 k-points, light settings) to 33 s (14 atoms, 196 k-points, spin-polarised, light settings) on 4 vCPUs (AMD EPYC), summing to 5.3 min.", "r²SCAN single point, 5 runs (spin-polarised): from 12 s (14 atoms, 216 k-points, light settings) to 17 s (14 atoms, 250 k-points, light settings) on 16 vCPUs (AMD EPYC), summing to 75 s.", "r²SCAN relaxation, 5 runs (spin-polarised): from 10 s (7 atoms, 384 k-points, 5 steps) to 28 s (14 atoms, 168 k-points, 6 steps) on 16 vCPUs (AMD EPYC), summing to 85 s.", "r²SCAN single point, 2 runs (7 atoms, spin-polarised, light settings): 30 s (392 k-points) and 32 s (384 k-points) on 4 vCPUs (AMD EPYC).", "r²SCAN single point with band energies (14 atoms, 400 k-points, bands at 111 k-points, spin-polarised): 33 s on 16 vCPUs (AMD EPYC).", "Together these used 77 vCPU-minutes."]}}